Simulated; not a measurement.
{"formula": "YCuTe2", "space_group": "P3m1", "property": "point defect", "of": {"defect": "Te vacancy", "site": ["Te", "1b", "1/3", "2/3", 0.7523]}, "method": {"name": "HSE06 supercell at one k-point, with the atoms held where r²SCAN+rVV10 left them after a search in PBEsol, and corrected for its size", "program": "VASP 6.6.1, with our DFT code for the band gap and the permittivities, our DFT code for the step to the valence-band top, and pydefect 0.10.1 for the correction", "known_error": "Seven anion vacancies' levels were 0.5 eV from measured ones on average. Any check of this hybrid's levels against measurement, here or in the notes, used r²SCAN's step from the supercell's highest filled level to the valence-band top. None was repeated with the hybrid's own step, which is used here. That step is calculated in our DFT code, and is taken to be the same in VASP."}, "notes": ["The remaining notes are on the crystal's structure and ground state.", "r²SCAN+rVV10 puts Cu's and Ag's filled d levels too high, so such a compound's gap is typically 0.6 to 1.1 eV too narrow, and can close.", "With spin–orbit coupling a gap in r²SCAN+rVV10 is usually too narrow, so it needn't be nearer the real one than the gap without."], "caution": "Some of these results are doubtful; see the notes after them.", "structure": {"cell": {"a": 4.323, "c": 6.856}, "sites": [["Y", "1a", 0, 0, 0], ["Cu", "1b", "1/3", "2/3", 0.3732], ["Te", "1b", "1/3", "2/3", 0.7523], ["Te", "1c", "2/3", "1/3", 0.2771]], "relaxed_in": "r²SCAN+rVV10", "starting_structure": "a calculated one from the Open Quantum Materials Database"}, "values": {"host_band_gap_eV": 1.13, "stable_charges": [2, 0], "further_charges_may_be_stable": true, "transition_levels": [{"charges": "+2/0", "above_valence_band_eV": 0.24, "below_conduction_band_eV": 0.89}]}, "ground_state": {"method": "r²SCAN+rVV10", "program": "our DFT code", "energy_above_hull_meV_per_atom": 29, "magnetic_order": "none"}, "notes_on_the_results": {"notes": ["Charges from +2 to 0 were calculated, in a supercell of 48 atoms whose images lie 11.0 Å apart. There, at one mean-value k-point, away from Γ, VASP relaxed nine defect structures with PBEsol, and then, with r²SCAN+rVV10, the best at each charge that the defect held. A relaxation stops, often at its first step in the second functional, once it is predicted to gain under 4 meV more in the first or 8 meV in the second, and that gain is counted. One that runs out of steps may have up to 50 meV left. The size correction (after Kumagai and Oba) uses a static permittivity of 13.5 to 18.2 by axis. Of two sites it is on the one that is lowest at a charge of +2, by 0.69 eV in PBEsol. Its other charges were started only there, and on another site its levels may differ.", "VASP then ran HSE06 on three of the defect's structures and on the perfect cell, with the atoms held. Those are the states that were stable in r²SCAN or might become so, and the hybrid hasn't tested any other charge. The valence-band top is the perfect cell's highest level, moved by HSE06's own step from its k-point to the true top, and the gap of 1.1 eV is HSE06's by our DFT code. These values leave out spin–orbit coupling, which narrows the ground state's gap by 0.23 eV. The step from the perfect cell's highest filled level to the valence-band top is 0.31 eV, by two HSE06 runs in our DFT code on r²SCAN+rVV10's structures: the perfect supercell at its one k-point, and the crystal's own cell on a k-mesh. Having only one k-point shifts that level, usually downwards through the exact exchange, and counting the step from it cancels that error.", "As the Fermi level rises through the gap, the defect's charge seems to go from +2 to 0. (+2/0) lies 0.24 eV above the valence-band top and 0.89 eV below the conduction-band bottom. It takes more than one electron at once (negative U), and there the charge +1 lies 0.20 eV higher. No negative state was found to be stable in the gap.", "Counting from the valence-band top, the study from r²SCAN+rVV10's energies, in the same gap, has (+2/0) at 0.22 eV.", "At a charge of +2, its nearest Cu (at first 2.60 Å away) moves about 0.75 Å outwards, and its 3 nearest Y (at first 3.02 Å away) move about 0.25 Å outwards. At a charge of 0, one Cu atom nearby moves 2.7 Å, into the empty site, and then has 3 Y at 2.98 Å.", "No run was made at a negative charge, since the search stops where PBEsol shows no level of the defect's own for more electrons, so such a state isn't ruled out. That near the valence-band top, and at so high a charge, (+2/0) may not lie in the gap at all, given the error of the correction for the cell's size.", "At a charge of 0 it has in effect become Cu on Te's site beside a vacancy of Cu. No barrier to that change was calculated, so a plain vacancy may persist, with other levels. Only the nearest neighbours are listed, so longer bonds may be left out.", "The study in r²SCAN has these doubts, which the hybrid hasn't tested. A separate search, for the crystal's doping limits, found this defect lower, with a formation energy at the valence-band top of 3.63 eV at a charge of −1, 4.47 eV at −2 and 5.99 eV at −3, though perhaps on another site. So a stable charge or a level may be missing or wrong here.", "The remaining notes are on the crystal's structure and ground state.", "Another structure of this formula, one from the Materials Project in space group P2/m, lies 7 meV per atom below the crystal."]}, "run_times": {"this_property": ["Our DFT code, r²SCAN single point, 2 runs (4 atoms): 6 s (108 k-points) and 9 s (450 k-points) on 4 vCPUs (AMD EPYC).", "Our DFT code, r²SCAN single point with band energies, 3 runs (4 atoms, 243 k-points): from 10 s (bands at 12 k-points) to 15 s (bands at 142 k-points) on 4 vCPUs (AMD EPYC), summing to 36 s.", "Our DFT code, HSE06 single point with band energies (4 atoms, 196 k-points, bands at 3 k-points): 43 s on 16 vCPUs (AMD EPYC).", "Our DFT code, HSE06 single point (4 atoms, 196 k-points): 27 s on 16 vCPUs (AMD EPYC).", "Our DFT code, r²SCAN single point with band energies (4 atoms, 240 k-points, bands at 4 k-points): 5 s on 4 vCPUs (AMD EPYC).", "Our DFT code, r²SCAN DFPT Γ-point phonons, permittivity and Born charges with their ground state (4 atoms, 196 k-points, 700-point k-mesh for the density and further k-points of its own for the field's response): 81 s on 4 vCPUs (AMD EPYC).", "pydefect, finite-size charge corrections, 10 runs: 2 to 3 s each on 4 vCPUs, summing to 26 s.", "Our DFT code, HSE06 single point of the perfect supercell for the step to the valence-band top (48 atoms, 1 k-point): 27 s on 16 vCPUs (Intel Xeon).", "Our DFT code, HSE06 single point with band edges for the step to the valence-band top (4 atoms, 196 k-points): 15 s on 16 vCPUs (Intel Xeon).", "Its runs, timed or not, include those on the perfect crystal, and the semilocal search for the defect's structures."]}}